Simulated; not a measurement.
{"formula": "AlAs", "space_group": "P6_3mc", "property": "spontaneous polarisation and its reversal", "method": {"name": "r²SCAN, with a search for a non-polar structure from which the Berry phase could be followed, at 0 K", "program": "The DFT code, with our own scripts for that search", "known_error": "In our tests on eight crystals a second program repeated the reference's energy within about 4 meV per atom, but those references all had sound paths to their crystals, and lay less than 200 meV per atom above them."}, "notes": ["The reference was relaxed with its symmetry held, and is given with its own axes, origin and order of sites.", "The search went on to far references, which take a large shear, or a shift of over 1.2 Å for some atom or 0.56 Å as a root mean square.", "References were sought only in the crystal's primitive cell. An antipolar order that needs a larger cell wasn't tried, and could lie far lower, even below the crystal.", "The remaining notes are on the crystal's structure and ground state.", "The gap in r²SCAN is typically 20 to 30% too narrow, by our tests."], "caution": "Some of these results are doubtful; see the notes after them.", "structure": {"cell": {"a": 4.007, "c": 6.586}, "sites": [["Al", "2b", "1/3", "2/3", 0], ["As", "2b", "1/3", "2/3", 0.3744]], "relaxed_in": "r²SCAN", "starting_structure": "a calculated one from the Alexandria database"}, "values": {"spontaneous_polarisation_μC_per_cm2": null, "switching_barrier_upper_bound_meV_per_atom": null, "polar_well_depth_upper_bound_meV_per_atom": null, "ideal_switching_field_upper_bound_MV_per_cm": null, "reference_energy_above_the_crystal_meV_per_atom": 322, "reference_structure": {"space_group": "P6_3/mmc", "cell": {"a": 4.209, "c": 5.733}, "sites": [["Al", "2c", "1/3", "2/3", 0.25], ["As", "2d", "1/3", "2/3", 0.75]]}}, "ground_state": {"method": "r²SCAN", "program": "dft", "energy_above_hull_meV_per_atom": 6, "magnetic_order": "none"}, "notes_on_the_results": {"notes": ["No polarisation or barrier is given. The reference is a non-polar structure halfway to the reversed crystal, but it has no gap, or one under 0.15 eV, in r²SCAN (whose gaps are usually too narrow). Each atom is taken straight to a nearby place of its kind in the reversed copy, so routes on which a group turns far, and most on which layers slide, aren't tried.", "The reference lies so high that it says little of how firmly the crystal is polar, and no depth is given for the polar well.", "A far one, in space group Fm-3m, lies 361 meV per atom above the crystal. It gives no polarisation, since it has no gap, or one under 0.15 eV, in r²SCAN (whose gaps are usually too narrow).", "The remaining notes are on the crystal's structure and ground state.", "The crystal lies 6 meV per atom above another structure of this formula, a measured one (COD 1540257) in space group F-43m."]}, "run_times": {"this_property": ["r²SCAN relaxation, 4 runs (4 atoms): from 13 s (144 k-points, 7 steps) to 20 s (108 k-points, 15 steps) on 4 vCPUs (Intel Xeon), summing to 59 s.", "r²SCAN relaxation, 2 runs (4 atoms): 14 s (2,916 k-points, 4 steps) and 16 s (3,072 k-points, 5 steps) on 16 vCPUs (Intel Xeon).", "Together these used 12 vCPU-minutes."]}}